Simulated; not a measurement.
{"formula": "AuRhF6", "space_group": "R-3", "property": "lattice thermal conductivity", "of": {"temperature_K": 600}, "method": {"name": "the phonons' Boltzmann equation with three-phonon, four-phonon and isotope scattering but none by spins, and wave-like tunnelling between branches, on forces from r²SCAN", "program": "The DFT code, phono3py 4.13 and FourPhonon 1.3, with our own scripts for the force constants", "known_error": "In our tests near 300 K, some in PBEsol, crystals that were too anharmonic for this method or had imaginary modes came out at 0.3 to 4 times the measured value."}, "notes": ["The crystal is taken as perfectly ordered, and any mixing of its elements on one kind of site, as in a solid solution, would usually lower the conductivity, and greatly if their masses differ widely.", "The forces are those of the ferromagnetic state that was calculated, at 0 K. Heat that the spins carry is left out, and so is their scattering of phonons. That scattering would lower the lattice's part, above all where the spins are disordered. In our test at 300 K, MnF₂, MnO and MnTe, and NiO and Fe₂O₃ with a U, came out at 0.7 to 1.4 times their measured conductivities, but Cr₂O₃ at 3.4 times.", "Wavevectors q are in the reciprocal axes of the conventional cell.", "The values leave out spin–orbit coupling.", "The remaining notes are on the crystal's structure and ground state.", "The magnetic orders were compared without spin–orbit coupling, which is strong on Rh, and can change which is lowest.", "r²SCAN can choose the wrong magnetic order, or give one to a crystal that really has none."], "caution": "Some of these results are doubtful; see the notes after them.", "values": {"conductivity_W_per_m_K": null}, "structure": {"cell": {"a": 5.013, "c": 14.342}, "sites": [["Au", "3a", 0, 0, 0], ["Rh", "3b", 0, 0, 0.5], ["F", "18f", 0.0126, 0.3225, 0.4212]], "relaxed_in": "r²SCAN", "starting_structure": "a calculated one, made by putting other elements into a structure from the Materials Project or the Crystallography Open Database and relaxing it with the learned potential PET-OMat"}, "ground_state": {"method": "r²SCAN", "program": "dft", "energy_above_hull_meV_per_atom": 51, "magnetic_order": "ferromagnetic"}, "notes_on_the_results": {"notes": ["The conductivity isn't settled, since at 600 K the calculated widths of its phonons are on average 8.7% of their frequencies, and we trust this perturbation theory only up to 8%. The fitted force constants give no imaginary phonon.", "The solution itself came to 2.97 W/(m K), as a mean over directions. That and the figures below may be far off, and count as no values. In our tests, crystals that were too anharmonic mostly came out at 0.4 to 0.9 times their measured conductivities, but CuI at 4 times. The force constants were fitted to the forces in 170 randomly displaced supercells, with Born charges found by perturbation theory with PBEsol+U, on the crystal as relaxed in that, with a U of 2.5 eV on Au and 3.5 eV on Rh.", "By direction, the solution came to 2.65 W/(m K) in the plane of a and b, and 3.62 along c.", "The heat capacity is 3.04 MJ/(m³ K). In displacements as large as classical thermal motion's, the cubic forces are 27% of the harmonic ones. The strongest bonds set that figure, which says little of a loosely held atom. Over all the modes, most of which carry little heat, the phonons' widths are on average 8.7% of their frequencies. Four-phonon collisions make 18% of the scattering of those that carry the heat.", "Half of the heat is carried by phonons below 49 cm⁻¹, and nine tenths below 123, in a spectrum that reaches 549 and whose widest gap runs from 380 to 443. Half is carried by free paths of over 9.5 nm, in modes that hold 2.1% of the heat capacity. Half is carried by phonons that are faster than 2.6 km/s, and half by those that live longer than 3.8 ps. These medians follow whichever modes still carry the heat, so more scattering can raise them.", "By frequency, in steps of 50 cm⁻¹ from zero, the shares of the heat are 51, 36, 6, 1, 1 and 2%, with 4% above 300. By branch, counted from the lowest at each wavevector, the first 6 carry 35, 31, 21, 2, 1 and 1%, and the other 18 together 8%.", "These are the 8 modes with the largest shares of the heat on this mesh of 1,089 wavevectors, each with its number of equivalent wavevectors, its frequency, speed and lifetime, and their joint share: branch 1 at q = (1/11, 0, 0), ×6, 11 cm⁻¹, 2.8 km/s, 34 ps, 3.9%; branch 2 at q = (1/11, 0, 0), ×6, 15 cm⁻¹, 3.4 km/s, 21 ps, 3.5%; branch 3 at q = (1/11, 0, 0), ×6, 23 cm⁻¹, 3.8 km/s, 13 ps, 2.8%; branch 2 at q = (0, 1/11, 1/3), ×6, 19 cm⁻¹, 2.6 km/s, 16 ps, 1.6%; branch 1 at q = (0, 1/11, 1/3), ×6, 14 cm⁻¹, 1.8 km/s, 26 ps, 1.2%; branch 3 at q = (1/11, 0, 1/3), ×6, 37 cm⁻¹, 3.7 km/s, 6.1 ps, 1.2%; branch 1 at q = (1/11, 1/11, 0), ×6, 15 cm⁻¹, 2.0 km/s, 24 ps, 1.1%; branch 3 at q = (0, 0, 1/3), ×2, 27 cm⁻¹, 3.4 km/s, 13 ps, 1.0%. The modes nearest Γ also stand for the longer waves that the mesh misses, so their shares, and those of the lowest frequencies, depend on the mesh. The four-phonon rates are sampled at random, so the lifetime and share of a mode that is scattered mostly that way can be far off.", "It would be 20% higher without four-phonon scattering, the same with one isotope of each element, and the same by relaxation times, which treat every collision as resisting the flow. Tunnelling between modes gives 16% of it, or 0.49 W/(m K), which is left out of the shares of the heat above. Our own correction for the longest sound waves, which phono3py's mesh samples poorly, gives 7% of the conductivity. In grains of 100 nm, whose walls scatter every phonon, it is 2.61 W/(m K), or 88% as much. That includes 0.49 W/(m K) of tunnelling, which was calculated again with the walls' scattering added to the modes' widths. Of the heat in those grains, tunnelling aside, half is carried below 55 cm⁻¹ and nine tenths below 135, and the lowest three branches carry 85%. With tunnelling, the conductivity within such a grain is 2.32 W/(m K) along a, 2.32 along b and 3.19 along c. Tunnelling isn't calculated again for the mean values without four-phonon scattering and with one isotope of each element, but is held at 0.49 W/(m K).", "By the fitted force constants, the lowest optical mode at Γ is 137 cm⁻¹, with 100% of its kinetic energy on F; and the lowest mode of the waves that double the cell, at q = (0, 1/2, 1), is 61 cm⁻¹, with 57% of its kinetic energy on Au, 23% on Rh and 20% on F. A mode can be low because its atoms are heavy, so these shares needn't show which atom is held most loosely.", "At 600 K its phonons are strongly damped. Heat then also shifts their frequencies, which is left out, and can change the value by a third or more.", "A separate calculation of its harmonic spectrum, by frozen waves, found no imaginary mode at its own wavevectors.", "The remaining notes are on the crystal's structure and ground state.", "Without a U, the gap in r²SCAN of a compound with moments on an open d shell can be several times too narrow."]}, "run_times": {"this_property": ["Drawing of randomly displaced supercells: 1 s on 4 vCPUs (AMD EPYC).", "r²SCAN single point, 158 runs (spin-polarised): from 5 s (32 atoms, 12 k-points) to 48 s (40 atoms, 40 k-points) on 16 vCPUs, summing to 34 min.", "r²SCAN single point, 16 runs (24 atoms, 18 k-points, spin-polarised): 14 to 38 s each on 4 vCPUs, summing to 8.2 min.", "PBEsol+U single point, 3 runs (8 atoms, spin-polarised): from 4 s (98 k-points) to 17 s (432 k-points) on 4 vCPUs, summing to 29 s.", "PBEsol+U relaxation (8 atoms, 200 k-points, spin-polarised, 5 steps): 26 s on 4 vCPUs (Intel Xeon).", "PBEsol+U single point with band energies (8 atoms, 432 k-points, bands at 248 k-points, spin-polarised): 10 s on 16 vCPUs (AMD EPYC).", "PBEsol+U single point with band energies, 2 runs (8 atoms, 432 k-points, spin-polarised): 18 s (bands at 15 k-points) and 23 s (bands at 41 k-points) on 4 vCPUs (Intel Xeon).", "PBEsol+U DFPT permittivity and Born charges with their ground state (8 atoms, 6×6×6 k-mesh, further k-points of its own for the field's response, spin-polarised): 18 s on 16 vCPUs (AMD EPYC).", "phono3py and FourPhonon, phonon Boltzmann transport with three-phonon scattering and randomly sampled four-phonon processes, after a fit of force constants to given forces (8 atoms, 1,089 three-phonon q-points): 3.2 min on 16 vCPUs (Intel Xeon).", "Together these used 11 vCPU-hours."]}}